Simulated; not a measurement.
{"formula": "Y6C2PS3", "space_group": "C2/m", "property": "optical response and colour of a metal", "method": {"name": "r²SCAN", "program": "dft", "known_error": "In our tests on 21 metals, its reflectance near 633 nm missed the measured one by 4 percentage points in the median, but by 19 to 28 in copper, TiN and AuAl₂, and in an earlier test by 38 in VN."}, "notes": ["The spectrum is that of independent particles, without local fields or spin–orbit coupling. The free electrons' damping isn't calculated, but taken as 0.1 eV. The transitions between bands are smeared by 0.1 eV, and their lifetimes, which would smooth peaks and dips, are left out.", "A reflectance is a flat surface's at normal incidence, and the colour is that of its mirror reflection in daylight. They and ε are means over polarisations. The film is free-standing and has that mean ε, and the sunlight is AM1.5G. The sphere is far smaller than the wavelength, and a value for a range is a mean over photon energy. The dip is the lowest clear local minimum from 390 to 750 nm, and its place is only rough.", "The lowest plasmon is taken as the first energy at which ε₁ rises through zero with an ε₂ under 2, or under 5 if that zero is sharp. The strongest peak of energy loss can lie far higher."], "structure": {"cell": {"a": 6.604, "b": 11.436, "c": 6.751, "beta": 109.11}, "sites": [["Y", "4i", 0.2818, 0, 0.7807], ["Y", "8j", 0.2486, 0.3222, 0.7798], ["C", "4g", 0, 0.333, 0], ["P", "2a", 0, 0, 0], ["S", "2d", 0, 0.5, 0.5], ["S", "4h", 0, 0.1618, 0.5]], "relaxed_in": "r²SCAN", "starting_structure": "a calculated one from the Alexandria database"}, "values": {"unscreened_plasma_energy_of_free_electrons_eV": 3.2, "least_unscreened_plasma_energy_over_polarisations_eV": 2.99, "polarisation_of_plasmon_and_onset": "in the direction in which the crystal conducts best", "lowest_plasmon_eV": 1.11, "interband_onset_eV": null, "width_of_clear_window_above_plasmon_eV": 0.43, "reflectance_percent": {"450 nm": 28, "550 nm": 30, "633 nm": 29, "650 nm": 29}, "permittivity_at_633_nm": {"ε1": 8.6, "ε2": 5.2}, "dip_in_reflectance": {"wavelength_nm": 390, "reflectance_percent": 24}, "interband_ε2": {"0.5 eV": 3.6, "0.75 eV": 0.91, "1 eV": 0.32, "1.25 eV": 0.14, "1.5 eV": 0.49, "2 eV": 5.3, "3 eV": 5.2, "5 eV": 6.6}, "colour_CIELAB": {"L*": 61, "a*": -1, "b*": 2, "C*": 2}, "sunlight_absorbed_by_an_opaque_piece_percent": 67, "daylight_through_a_10_nm_film_percent": 52, "width_of_hyperbolic_range_eV": 0.0, "absorption_of_a_small_sphere_in_water_um2_per_um3": {"400 to 700 nm": 12, "700 to 1350 nm": 10}, "mean_interband_ε2_from_800_to_2500_nm": 0.72}, "ground_state": {"method": "r²SCAN", "program": "dft", "energy_above_hull_meV_per_atom": 9, "magnetic_order": "none"}, "notes_on_the_results": {"notes": ["The free electrons' plasma energy is 3.20 eV (3.4 perpendicular to the bc plane, 3.2 along b and 3.0 along c). The plasmon is given for light polarised in the direction in which the crystal conducts best. With the transitions between bands, the lowest plasmon lies at 1.11 eV, where that polarisation's ε₁ rises through zero and ε₂, with the free electrons' part, is 0.95.", "Up to 8 eV, the mean ε₂ of the transitions between bands has local peaks of 6.5 at 2.5 eV and 8.4 at 6.4 eV. For light polarised in the direction in which the crystal conducts best, the ε₂ of the transitions between bands is already over 1 at 0.3 eV, the lowest energy that is looked at, so no onset is given. But it falls under 1 higher up. Counting only energies below 5 eV, it stays there longest from 0.59 eV, and that stretch ends at 1.54 eV. It stays under 1 from the plasmon up to 1.54 eV, which is a clear window of 0.43 eV.", "Between 0.5 and 5 eV, a small sphere of it in water absorbs with its most prominent peak at 0.97 eV, where its cross-section for each volume is 59 μm² per μm³ and ε is −3.6 + 1.5i for the polarisation that absorbs most. The sphere's plasmon needs ε₁ near −3.5 and a small ε₂.", "From 6.96 eV to 7.72 eV, ε₁ is negative for one polarisation and positive for another. But to count as hyperbolic it has to be larger in size than ε₂ in both, and no such range is 0.05 eV wide. Within that stretch it comes nearest at 7.44 eV, where ε is −1.1 + 6.8i at 5° from a and 0.98 + 7.2i nearly perpendicular to the ab plane."]}, "run_times": {"this_property": ["r²SCAN single point with independent-particle optics (12 atoms, 256 k-points, 128-point k-mesh for the optics, 151 bands, k·p interpolation between the k-points): 45 s on 16 vCPUs (AMD EPYC)."]}}